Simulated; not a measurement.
{"formula": "Cu3Au", "space_group": "Pm-3m", "property": "electric field gradients and quadrupole couplings", "method": {"name": "r²SCAN", "program": "dft", "known_error": "In our tests on 74 crystals, 83 quadrupole couplings of various elements lay typically 10% from the measured ones, and within 25% four times in five, though small ones can be far off."}, "notes": ["The gradients are for atoms at rest. Vzz is the tensor's principal value of largest size. A coupling is the size of eQVzz/h, for the isotope's tabulated quadrupole moment Q (Stone, IAEA, INDC(NDS)-0833, 2021).", "Spin–orbit coupling is left out, which can move the gradients at and beside Au. In our tests it moved some heavy elements' by next to nothing, and Bi's in Bi₂Se₃ by over half."], "values": {"sites": {"Cu": {"Vzz_1e21_V_per_m2": 1.79, "asymmetry": 0.0, "Vzz_axis": "along ⟨100⟩", "isotope": "63Cu", "quadrupole_coupling_size_MHz": 9.5, "highest_NQR_line_MHz": 4.75}, "Au": {"Vzz_1e21_V_per_m2": 0.0}}}, "structure": {"cell": {"a": 3.734}, "sites": [["Cu", "3c", 0, 0.5, 0.5], ["Au", "1a", 0, 0, 0]], "relaxed_in": "r²SCAN", "starting_structure": "a measured one from the Crystallography Open Database"}, "ground_state": {"method": "r²SCAN", "program": "dft", "energy_above_hull_meV_per_atom": 0, "magnetic_order": "none"}, "notes_on_the_results": {"notes": ["By Löwdin's projections, Cu's d orbitals hold 9.81 electrons, and dxy + dx²−y² − (dxz + dyz)/2 − dz² is −0.01, with z along the axis of Vzz. These counts move charge from anions to cations, so they compare only between sites with like neighbours, and to about 0.03 electron. A positive imbalance makes Vzz more positive, but uneven p orbitals, which aren't counted, often outweigh it."]}, "run_times": {"this_property": ["r²SCAN single point with electric field gradients, 2 runs (4 atoms): 22 s (8,788 k-points) and 36 s (18,522 k-points) on 4 vCPUs (Intel Xeon).", "r²SCAN single point (4 atoms, 4,394 k-points): 18 s on 4 vCPUs (Intel Xeon).", "Together these used 5.1 vCPU-minutes."]}}